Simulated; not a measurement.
{"material": "PdGa on AlP(110)", "family": "metallic compounds on III–V and II–VI semiconductors", "design": {"semiconductor": "AlP", "face": "(110)", "contact": "PdGa"}, "name": "PdGa on AlP(110)", "semiconductor": "AlP", "semiconductor_face": "(110)", "contact": "PdGa", "contact_structure": "relaxed from COD 8103055", "contact_space_group": "P2_13", "spin": "none, so any magnetic order is left out", "terminating_element": null, "segregated_element": null, "method": "Periodic cells of alternating semiconductor and contact, each with two interfaces and its own orientation of the contact, which takes the strain. The learned potential PET-MAD chose each cell's endings and arrangement. Our DFT code then relaxed all but the semiconductor's middle in r²SCAN (PAW, 480 eV). A barrier joins r²SCAN's Fermi level to the bulk's HSE06 band edges through the electrostatic potential in that middle, with spin–orbit coupling in the valence edge. It and the interface energy are means of the cell's two interfaces. The interface energy is against the bulk semiconductor and the strained contact, whose strain energy is the learned potential's, at the chemical potentials given, which are in the middle of any range that is left free, and against the pure element for any added atoms. That with no reservoir has each cell at the potentials that favour it least, of those that the two crystals allow. A relaxation has settled once its forces are under 0.12 eV/Å and the next step promises under 0.03 eV, or once they are under 0.35 eV/Å and two steps have gained under 0.03 eV.", "check_against_measurements": {"summary": "This method failed its comparison with measurements on such contacts. Against 47 published barriers of cleanly laid contacts on III–V crystals, nearly all pure metals and two on an antimony-covered face, it was 0.30 eV off (root mean square), and 0.19 eV too low on average. The difference between two contacts on one crystal was 0.22 eV off, which is worse than the 0.17 eV of predicting none, though the difference between two semiconductors under one metal did beat that. These compounds, the ordered alloys and interface energies are unchecked. So these values are this method's, and aren't known to be a real contact's.", "properties": {}}, "notes": ["every interface is clean and at 0 K; the search lets the outer 3 to 4 Å of each crystal mix, which for a reactive metal can take up most or all of the contact, as that may be only 11 Å thick", "the search is short and can miss the lowest arrangement, and the barriers have no image lowering or band bending", "the k-mesh is shifted to leave out the zone's centre, so states at a band's very edge aren't sampled; a negative barrier means that the Fermi level lies in the band, and its size is rough", "VASP supplied the band edges' small steps from the k-mesh to the true extrema, and the spin–orbit shift"], "electron_barrier_eV": 1.01, "hole_barrier_eV": 1.25, "hse06_band_gap_eV": 2.26, "interface_energy_J_per_m2": 1.18, "interface_energy_with_no_reservoir_J_per_m2": 1.61, "values_are": "means over the cells", "cells_without_a_result": 0, "barrier_standard_error_eV": 0.15, "barrier_standard_error_is": "from the difference between a cell's two interfaces", "chemical_potentials_against_the_elements_eV": {"Al": -0.75, "P": -0.75, "Pd": -0.66, "Ga": -0.66}, "cells": [{"contact_face": "(110)", "contact_strains_percent": [-3.4, -3.4], "area_angstrom2": 63.5, "formula": "Al39Ga28P39Pd33", "electron_barrier_eV": 1.07, "hole_barrier_eV": 1.19, "interface_energy_J_per_m2": 1.17, "rough_electron_barriers_at_the_semiconductors_upper_and_lower_faces_from_the_field_in_its_middle_eV": [1.31, 0.82], "k_mesh": [4, 4, 1], "largest_force_eV_per_angstrom": 0.042, "relaxation_settled": true, "thickest_mixed_layer_angstrom": 0.8, "contact_atoms": 61, "contact_atoms_over_3.6_angstrom_from_the_semiconductors": 38, "structure_from_the_learned_potential": {"lattice_angstrom": [[3.869, 5.472, 0.0], [-7.738, 5.472, 0.0], [3.316, -3.191, 38.962]], "species": ["Ga", "Ga", "Ga", "Ga", "Ga", "Pd", "Ga", "Pd", "Pd", "Pd", "Pd", "Pd", "Pd", "Pd", "Al", "P", "P", "Al", "P", "Al", "P", "P", "Al", "P", "Al", "Al", "Al", "Al", "Al", "P", "P", "P", "Al", "P", "Al", "P", "Al", "P", "Al", "P", "Al", "P", "Al", "P", "Al", "P", "Al", "P", "Al", "P", "Al", "P", "Al", "P", "Al", "P", "Al", "P", "Al", "P", "Al", "P", "Al", "P", "Al", "P", "Al", "P", "Al", "P", "Al", "P", "Al", "P", "P", "P", "P", "Al", "Al", "Al", "Al", "Al", "P", "Al", "P", "P", "P", "P", "Al", "P", "Al", "Pd", "Ga", "Al", "Ga", "Ga", "Ga", "Pd", "Pd", "Pd", "Pd", "Pd", "Pd", "Pd", "Ga", "Ga", "Pd", "Ga", "Ga", "Ga", "Ga", "Ga", "Ga", "Pd", "Pd", "Pd", "Pd", "Pd", "Pd", "Pd", "Pd", "Ga", "Ga", "Ga", "Ga", "Ga", "Ga", "Ga", "Ga", "Pd", "Pd", "Pd", "Pd", "Pd", "Pd", "Pd", "Pd", "Ga", "Ga"], "cartesian_positions_angstrom": [[2.282, 6.076, -15.493], [-1.627, 8.79, -15.418], [-2.452, 3.276, -15.103], [-6.406, 6.03, -15.078], [2.166, 3.256, -14.308], [-3.972, 5.179, -14.434], [-1.7, 6.132, -14.22], [-0.153, 2.462, -14.225], [-3.304, 8.003, -13.602], [0.564, 5.286, -13.627], [3.417, 5.287, -13.416], [-0.324, 7.99, -13.346], [-1.964, 4.001, -12.682], [-5.691, 6.392, -12.704], [1.95, 7.011, -12.248], [-4.164, 4.58, -11.97], [0.003, 4.338, -11.562], [-1.917, 8.292, -11.469], [-3.914, 9.53, -11.495], [1.795, 2.89, -11.36], [1.977, 6.863, -9.793], [-5.838, 6.791, -9.614], [-3.851, 5.509, -9.769], [-1.92, 6.872, -9.614], [-3.896, 10.92, -9.585], [0.032, 5.563, -9.586], [-1.918, 2.761, -7.83], [-5.809, 8.2, -7.688], [-1.934, 8.235, -7.698], [-3.857, 4.118, -7.818], [0.015, 4.111, -7.72], [-3.883, 9.559, -7.672], [-3.853, 5.459, -5.827], [-1.926, 6.838, -5.795], [-7.756, 5.489, -5.778], [-5.799, 6.814, -5.784], [0.01, 5.482, -5.791], [-1.938, 1.4, -5.853], [-1.935, 8.208, -3.869], [-3.869, 4.104, -3.869], [1.935, 2.736, -3.869], [-3.869, 9.576, -3.869], [-1.935, 2.736, -3.869], [0.0, 4.104, -3.869], [-3.869, 5.472, -1.935], [-1.935, 6.84, -1.935], [-7.738, 5.472, -1.935], [-5.804, 6.84, -1.935], [0.0, 5.472, -1.935], [-1.935, 1.368, -1.935], [-1.935, 8.208, 0.0], [-3.869, 4.104, 0.0], [-5.804, 8.208, 0.0], [-3.869, 9.576, 0.0], [-1.935, 2.736, 0.0], [0.0, 4.104, 0.0], [-3.869, 5.472, 1.935], [-1.935, 6.84, 1.935], [-7.738, 5.472, 1.935], [-5.804, 6.84, 1.935], [0.0, 5.472, 1.935], [-1.935, 1.368, 1.935], [-1.935, 8.208, 3.869], [-3.869, 4.104, 3.869], [-5.804, 8.208, 3.869], [-3.869, 9.576, 3.869], [-1.935, 2.736, 3.869], [0.0, 4.104, 3.869], [-3.887, 5.495, 5.766], [-1.935, 6.824, 5.788], [-7.739, 5.484, 5.788], [-5.817, 6.868, 5.844], [0.008, 5.466, 5.828], [-1.931, 1.379, 5.831], [-3.879, 4.073, 7.631], [-3.878, 9.56, 7.683], [-0.002, 4.133, 7.807], [-1.945, 8.196, 7.716], [-1.933, 2.749, 7.793], [-5.818, 8.227, 7.834], [-3.91, 5.474, 9.493], [-3.877, 11.026, 9.518], [-1.964, 6.817, 9.653], [0.015, 5.496, 9.768], [-5.794, 6.842, 9.76], [1.94, 6.885, 9.771], [-3.795, 3.954, 11.297], [-3.77, 9.833, 11.516], [-2.019, 8.275, 11.518], [0.025, 4.2, 11.787], [-1.818, 2.672, 11.85], [-6.334, 6.554, 12.112], [-4.136, 5.698, 12.832], [-5.021, 8.42, 12.975], [-1.169, 5.562, 13.248], [3.559, 5.612, 13.67], [-0.278, 8.374, 13.79], [-2.602, 7.445, 13.824], [1.197, 4.735, 13.898], [-1.939, 1.998, 14.347], [-5.795, 4.745, 14.61], [1.006, 1.998, 14.842], [-2.895, 4.744, 14.992], [-4.416, 9.106, 15.485], [-0.573, 3.789, 15.551], [-4.43, 6.611, 15.672], [-0.572, 6.336, 15.689], [1.75, 5.569, 16.267], [-2.14, 8.318, 16.314], [-3.077, 2.811, 16.711], [-6.969, 5.584, 16.706], [-2.236, 5.57, 17.43], [1.628, 2.853, 17.294], [-0.751, 2.008, 17.406], [-4.605, 4.753, 17.473], [0.016, 4.719, 18.177], [-3.876, 7.494, 18.165], [-0.949, 7.494, 18.476], [2.914, 4.751, 18.447], [-2.49, 3.62, 19.185], [-6.377, 6.383, 19.158], [1.384, 6.58, 19.261], [-2.493, 9.337, 19.244], [-0.19, 2.829, 19.896], [-4.06, 5.58, 19.896], [-1.163, 5.576, 20.328], [-5.037, 8.326, 20.339], [-0.301, 8.298, 20.956], [3.565, 5.574, 20.962], [1.192, 4.756, 21.067], [-2.692, 7.493, 21.034], [-1.919, 2.003, 21.75], [-5.78, 4.745, 21.69], [-2.895, 4.758, 22.073], [0.99, 2.024, 22.065], [-0.601, 6.369, 22.769], [-4.453, 9.117, 22.819], [-0.539, 3.871, 22.868], [-4.414, 6.59, 22.904]]}, "structure_relaxed_in_r2scan": {"lattice_angstrom": [[3.869, 5.472, 0.0], [-7.738, 5.472, 0.0], [3.296, -3.222, 38.988]], "species": ["Ga", "Ga", "Ga", "Ga", "Ga", "Pd", "Ga", "Pd", "Pd", "Pd", "Pd", "Pd", "Pd", "Pd", "Al", "P", "P", "Al", "P", "Al", "P", "P", "Al", "P", "Al", "Al", "Al", "Al", "Al", "P", "P", "P", "Al", "P", "Al", "P", "Al", "P", "Al", "P", "Al", "P", "Al", "P", "Al", "P", "Al", "P", "Al", "P", "Al", "P", "Al", "P", "Al", "P", "Al", "P", "Al", "P", "Al", "P", "Al", "P", "Al", "P", "Al", "P", "Al", "P", "Al", "P", "Al", "P", "P", "P", "P", "Al", "Al", "Al", "Al", "Al", "P", "Al", "P", "P", "P", "P", "Al", "P", "Al", "Pd", "Ga", "Al", "Ga", "Ga", "Ga", "Pd", "Pd", "Pd", "Pd", "Pd", "Pd", "Pd", "Ga", "Ga", "Pd", "Ga", "Ga", "Ga", "Ga", "Ga", "Ga", "Pd", "Pd", "Pd", "Pd", "Pd", "Pd", "Pd", "Pd", "Ga", "Ga", "Ga", "Ga", "Ga", "Ga", "Ga", "Ga", "Pd", "Pd", "Pd", "Pd", "Pd", "Pd", "Pd", "Pd", "Ga", "Ga"], "cartesian_positions_angstrom": [[2.306, 6.099, -15.49], [-1.616, 8.796, -15.431], [-2.435, 3.312, -15.101], [-6.409, 6.099, -15.095], [2.179, 3.274, -14.381], [-3.975, 5.184, -14.422], [-1.696, 6.141, -14.318], [-0.139, 2.493, -14.171], [-3.299, 7.997, -13.598], [0.546, 5.298, -13.614], [3.417, 5.289, -13.419], [-0.322, 7.997, -13.349], [-1.972, 4.027, -12.659], [-5.734, 6.348, -12.682], [1.936, 7.02, -12.25], [-4.198, 4.57, -11.965], [0.015, 4.326, -11.564], [-1.912, 8.28, -11.455], [-3.919, 9.5, -11.477], [1.807, 2.881, -11.404], [1.977, 6.853, -9.783], [-5.836, 6.778, -9.632], [-3.855, 5.483, -9.758], [-1.928, 6.853, -9.61], [-3.897, 10.907, -9.587], [0.032, 5.558, -9.58], [-1.915, 2.746, -7.829], [-5.808, 8.19, -7.707], [-1.932, 8.226, -7.698], [-3.854, 4.106, -7.81], [0.016, 4.103, -7.726], [-3.88, 9.551, -7.676], [-3.856, 5.454, -5.828], [-1.925, 6.833, -5.794], [-7.756, 5.483, -5.782], [-5.799, 6.816, -5.791], [0.014, 5.476, -5.795], [-1.936, 1.398, -5.849], [-1.935, 8.208, -3.869], [-3.869, 4.104, -3.869], [1.935, 2.736, -3.869], [-3.869, 9.576, -3.869], [-1.935, 2.736, -3.869], [0.0, 4.104, -3.869], [-3.869, 5.472, -1.935], [-1.935, 6.84, -1.935], [-7.738, 5.472, -1.935], [-5.804, 6.84, -1.935], [0.0, 5.472, -1.935], [-1.935, 1.368, -1.935], [-1.935, 8.208, 0.0], [-3.869, 4.104, 0.0], [-5.804, 8.208, 0.0], [-3.869, 9.576, 0.0], [-1.935, 2.736, 0.0], [0.0, 4.104, 0.0], [-3.869, 5.472, 1.935], [-1.935, 6.84, 1.935], [-7.738, 5.472, 1.935], [-5.804, 6.84, 1.935], [0.0, 5.472, 1.935], [-1.935, 1.368, 1.935], [-1.935, 8.208, 3.869], [-3.869, 4.104, 3.869], [-5.804, 8.208, 3.869], [-3.869, 9.576, 3.869], [-1.935, 2.736, 3.869], [0.0, 4.104, 3.869], [-3.89, 5.498, 5.761], [-1.936, 6.826, 5.785], [-7.746, 5.482, 5.786], [-5.823, 6.866, 5.841], [0.006, 5.464, 5.83], [-1.934, 1.38, 5.831], [-3.877, 4.069, 7.613], [-3.895, 9.553, 7.673], [-0.006, 4.134, 7.807], [-1.952, 8.204, 7.708], [-1.933, 2.747, 7.795], [-5.829, 8.217, 7.831], [-3.91, 5.47, 9.468], [-3.897, 11.005, 9.513], [-1.977, 6.833, 9.637], [0.002, 5.516, 9.755], [-5.813, 6.811, 9.738], [1.935, 6.895, 9.782], [-3.799, 3.964, 11.275], [-3.765, 9.818, 11.516], [-2.006, 8.277, 11.515], [-0.012, 4.242, 11.776], [-1.825, 2.69, 11.866], [-6.27, 6.514, 12.119], [-4.088, 5.668, 12.866], [-5.06, 8.435, 12.954], [-1.171, 5.6, 13.252], [3.565, 5.622, 13.655], [-0.28, 8.333, 13.856], [-2.618, 7.454, 13.831], [1.194, 4.766, 13.904], [-1.908, 2.008, 14.356], [-5.79, 4.761, 14.622], [1.024, 2.005, 14.82], [-2.88, 4.719, 15.0], [-4.413, 9.108, 15.494], [-0.552, 3.784, 15.561], [-4.399, 6.614, 15.681], [-0.578, 6.318, 15.714], [1.765, 5.578, 16.266], [-2.148, 8.314, 16.314], [-3.054, 2.788, 16.723], [-6.953, 5.584, 16.722], [-2.234, 5.549, 17.463], [1.631, 2.842, 17.301], [-0.729, 2.002, 17.413], [-4.586, 4.754, 17.462], [0.02, 4.729, 18.207], [-3.892, 7.49, 18.206], [-0.955, 7.491, 18.451], [2.908, 4.737, 18.439], [-2.475, 3.592, 19.206], [-6.374, 6.361, 19.185], [1.399, 6.574, 19.28], [-2.477, 9.333, 19.241], [-0.179, 2.819, 19.895], [-4.061, 5.559, 19.892], [-1.151, 5.58, 20.34], [-5.023, 8.327, 20.365], [-0.306, 8.306, 20.951], [3.566, 5.573, 20.972], [1.203, 4.755, 21.094], [-2.673, 7.503, 21.054], [-1.93, 2.016, 21.799], [-5.795, 4.758, 21.753], [-2.909, 4.772, 22.036], [0.977, 2.035, 22.082], [-0.594, 6.363, 22.796], [-4.443, 9.109, 22.843], [-0.564, 3.866, 22.891], [-4.414, 6.588, 22.926]]}}, {"contact_face": "(110)", "contact_strains_percent": [-3.4, -3.4], "area_angstrom2": 63.5, "formula": "Al39Ga26P38Pd30", "electron_barrier_eV": 0.96, "hole_barrier_eV": 1.3, "interface_energy_J_per_m2": 1.2, "rough_electron_barriers_at_the_semiconductors_upper_and_lower_faces_from_the_field_in_its_middle_eV": [1.12, 0.8], "k_mesh": [4, 4, 1], "largest_force_eV_per_angstrom": 0.035, "relaxation_settled": true, "thickest_mixed_layer_angstrom": 0.4, "contact_atoms": 56, "contact_atoms_over_3.6_angstrom_from_the_semiconductors": 34, "structure_from_the_learned_potential": {"lattice_angstrom": [[3.869, 5.472, 0.0], [-7.738, 5.472, 0.0], [3.061, 1.446, 37.691]], "species": ["Ga", "Ga", "Ga", "Ga", "Ga", "Pd", "Ga", "Pd", "Pd", "Pd", "Pd", "Pd", "Ga", "Pd", "Ga", "Al", "P", "Al", "Al", "Pd", "P", "P", "P", "Al", "P", "Al", "Al", "Al", "Al", "Al", "P", "P", "P", "Al", "P", "Al", "P", "Al", "P", "Al", "P", "Al", "P", "Al", "P", "Al", "P", "Al", "P", "Al", "P", "Al", "P", "Al", "P", "Al", "P", "Al", "P", "Al", "P", "Al", "P", "Al", "P", "Al", "P", "Al", "P", "Al", "P", "Al", "P", "Al", "P", "P", "P", "P", "Al", "Al", "Al", "Al", "Al", "P", "Al", "P", "P", "P", "Al", "P", "Al", "P", "Al", "Pd", "Pd", "Pd", "Pd", "Pd", "Ga", "Pd", "Ga", "Ga", "Ga", "Ga", "Ga", "Ga", "Ga", "Pd", "Pd", "Pd", "Pd", "Pd", "Pd", "Pd", "Pd", "Ga", "Ga", "Ga", "Ga", "Ga", "Ga", "Ga", "Ga", "Pd", "Pd", "Pd", "Pd", "Pd", "Pd", "Pd", "Pd", "Ga", "Ga"], "cartesian_positions_angstrom": [[-0.097, 0.806, -15.821], [-3.961, 3.536, -15.708], [0.804, 6.306, -15.529], [-3.071, 9.064, -15.344], [-0.08, 3.51, -14.644], [2.233, 4.414, -14.744], [-3.841, 6.364, -14.384], [-1.506, 7.129, -14.45], [-6.131, 7.184, -14.016], [-2.304, 4.341, -13.854], [-1.391, 1.537, -13.755], [-5.199, 4.408, -13.677], [0.162, 5.924, -12.993], [-3.785, 8.516, -12.932], [-7.24, 5.507, -12.674], [-1.573, 7.909, -11.934], [-3.769, 4.133, -11.726], [-5.92, 8.118, -11.696], [-1.918, 2.67, -11.652], [2.289, 5.148, -11.559], [-0.033, 4.164, -11.39], [-1.954, 6.905, -9.77], [-5.829, 6.772, -9.723], [-3.844, 5.475, -9.782], [1.912, 6.902, -9.608], [-3.926, 10.929, -9.646], [-0.03, 5.542, -9.517], [-5.813, 8.163, -7.77], [-1.915, 8.231, -7.794], [-1.926, 2.791, -7.668], [-3.859, 4.142, -7.792], [-3.881, 9.538, -7.752], [0.025, 4.104, -7.666], [-3.863, 5.473, -5.816], [-1.931, 6.858, -5.839], [-7.737, 5.458, -5.808], [-5.805, 6.827, -5.813], [0.001, 5.49, -5.765], [-1.928, 1.364, -5.79], [-1.935, 8.208, -3.869], [-3.869, 4.104, -3.869], [1.935, 2.736, -3.869], [-3.869, 9.576, -3.869], [-1.935, 2.736, -3.869], [0.0, 4.104, -3.869], [-3.869, 5.472, -1.935], [-1.935, 6.84, -1.935], [-7.738, 5.472, -1.935], [-5.804, 6.84, -1.935], [0.0, 5.472, -1.935], [-1.935, 1.368, -1.935], [-1.935, 8.208, 0.0], [-3.869, 4.104, 0.0], [-5.804, 8.208, 0.0], [-3.869, 9.576, 0.0], [-1.935, 2.736, 0.0], [0.0, 4.104, 0.0], [-3.869, 5.472, 1.935], [-1.935, 6.84, 1.935], [-7.738, 5.472, 1.935], [-5.804, 6.84, 1.935], [0.0, 5.472, 1.935], [-1.935, 1.368, 1.935], [-1.935, 8.208, 3.869], [-3.869, 4.104, 3.869], [-5.804, 8.208, 3.869], [-3.869, 9.576, 3.869], [-1.935, 2.736, 3.869], [0.0, 4.104, 3.869], [-3.871, 5.482, 5.781], [-1.938, 6.845, 5.808], [-7.734, 5.466, 5.813], [-5.806, 6.847, 5.806], [-0.01, 5.468, 5.817], [-1.936, 1.356, 5.808], [-3.865, 4.091, 7.684], [-0.022, 4.094, 7.758], [-3.867, 9.584, 7.762], [-5.814, 8.235, 7.736], [-1.927, 8.211, 7.754], [-1.948, 2.707, 7.758], [-3.887, 5.549, 9.525], [-3.872, 10.955, 9.712], [-5.822, 6.868, 9.656], [0.022, 5.378, 9.763], [-1.902, 6.793, 9.685], [1.896, 6.824, 9.73], [-4.002, 4.282, 11.443], [-2.092, 2.817, 11.608], [-3.87, 9.59, 11.645], [-1.941, 8.154, 11.628], [0.036, 3.865, 11.7], [-5.664, 8.0, 11.772], [-0.442, 6.023, 12.483], [-4.891, 5.865, 13.047], [-0.09, 0.37, 13.327], [-3.956, 3.124, 13.499], [1.31, 4.224, 13.9], [1.533, 6.786, 13.985], [-2.47, 7.065, 14.093], [-2.463, 9.526, 14.13], [-4.847, 7.799, 14.606], [-0.976, 4.998, 14.701], [-0.008, 2.322, 15.0], [-3.761, 5.103, 15.179], [3.03, 5.03, 15.709], [-0.792, 7.765, 15.857], [-2.288, 3.134, 15.896], [-6.186, 5.887, 15.865], [0.809, 5.87, 16.535], [-3.081, 8.622, 16.587], [1.732, 3.128, 16.812], [-2.088, 5.882, 16.972], [-0.572, 1.498, 17.556], [-4.412, 4.246, 17.626], [-0.561, 4.019, 17.679], [-4.46, 6.768, 17.631], [-2.876, 2.281, 18.338], [-6.742, 5.044, 18.285], [1.953, 5.012, 18.696], [-1.88, 7.79, 18.799], [1.104, 2.291, 19.322], [-2.746, 5.056, 19.428], [-0.366, 5.864, 19.503], [-4.247, 8.584, 19.441], [-1.168, 3.137, 20.125], [-5.005, 5.865, 20.118], [-0.216, 0.369, 20.415], [-4.01, 3.125, 20.568], [1.372, 4.225, 21.148], [-2.427, 6.975, 21.264], [1.334, 6.747, 21.397], [-2.509, 9.493, 21.238]]}, "structure_relaxed_in_r2scan": {"lattice_angstrom": [[3.869, 5.472, 0.0], [-7.738, 5.472, 0.0], [3.052, 1.478, 37.721]], "species": ["Ga", "Ga", "Ga", "Ga", "Ga", "Pd", "Ga", "Pd", "Pd", "Pd", "Pd", "Pd", "Ga", "Pd", "Ga", "Al", "P", "Al", "Al", "Pd", "P", "P", "P", "Al", "P", "Al", "Al", "Al", "Al", "Al", "P", "P", "P", "Al", "P", "Al", "P", "Al", "P", "Al", "P", "Al", "P", "Al", "P", "Al", "P", "Al", "P", "Al", "P", "Al", "P", "Al", "P", "Al", "P", "Al", "P", "Al", "P", "Al", "P", "Al", "P", "Al", "P", "Al", "P", "Al", "P", "Al", "P", "Al", "P", "P", "P", "P", "Al", "Al", "Al", "Al", "Al", "P", "Al", "P", "P", "P", "Al", "P", "Al", "P", "Al", "Pd", "Pd", "Pd", "Pd", "Pd", "Ga", "Pd", "Ga", "Ga", "Ga", "Ga", "Ga", "Ga", "Ga", "Pd", "Pd", "Pd", "Pd", "Pd", "Pd", "Pd", "Pd", "Ga", "Ga", "Ga", "Ga", "Ga", "Ga", "Ga", "Ga", "Pd", "Pd", "Pd", "Pd", "Pd", "Pd", "Pd", "Pd", "Ga", "Ga"], "cartesian_positions_angstrom": [[-0.099, 0.816, -15.834], [-3.97, 3.53, -15.708], [0.782, 6.282, -15.507], [-3.077, 9.067, -15.354], [-0.099, 3.53, -14.7], [2.227, 4.402, -14.77], [-3.862, 6.356, -14.457], [-1.547, 7.143, -14.438], [-6.119, 7.208, -13.993], [-2.32, 4.346, -13.834], [-1.384, 1.544, -13.773], [-5.209, 4.398, -13.677], [0.174, 5.896, -13.021], [-3.77, 8.512, -12.912], [-7.258, 5.498, -12.742], [-1.517, 7.891, -11.95], [-3.732, 4.114, -11.733], [-5.913, 8.107, -11.682], [-1.872, 2.662, -11.648], [2.332, 5.107, -11.556], [-0.009, 4.17, -11.36], [-1.965, 6.924, -9.779], [-5.834, 6.765, -9.724], [-3.838, 5.472, -9.792], [1.916, 6.897, -9.601], [-3.929, 10.912, -9.638], [-0.043, 5.561, -9.504], [-5.817, 8.161, -7.773], [-1.92, 8.235, -7.797], [-1.931, 2.791, -7.678], [-3.862, 4.148, -7.793], [-3.888, 9.537, -7.737], [0.021, 4.108, -7.663], [-3.866, 5.476, -5.82], [-1.931, 6.861, -5.839], [-7.743, 5.462, -5.809], [-5.81, 6.831, -5.812], [0.0, 5.493, -5.766], [-1.93, 1.371, -5.791], [-1.935, 8.208, -3.869], [-3.869, 4.104, -3.869], [1.935, 2.736, -3.869], [-3.869, 9.576, -3.869], [-1.935, 2.736, -3.869], [0.0, 4.104, -3.869], [-3.869, 5.472, -1.935], [-1.935, 6.84, -1.935], [-7.738, 5.472, -1.935], [-5.804, 6.84, -1.935], [0.0, 5.472, -1.935], [-1.935, 1.368, -1.935], [-1.935, 8.208, 0.0], [-3.869, 4.104, 0.0], [-5.804, 8.208, 0.0], [-3.869, 9.576, 0.0], [-1.935, 2.736, 0.0], [0.0, 4.104, 0.0], [-3.869, 5.472, 1.935], [-1.935, 6.84, 1.935], [-7.738, 5.472, 1.935], [-5.804, 6.84, 1.935], [0.0, 5.472, 1.935], [-1.935, 1.368, 1.935], [-1.935, 8.208, 3.869], [-3.869, 4.104, 3.869], [-5.804, 8.208, 3.869], [-3.869, 9.576, 3.869], [-1.935, 2.736, 3.869], [0.0, 4.104, 3.869], [-3.867, 5.482, 5.782], [-1.934, 6.847, 5.807], [-7.728, 5.467, 5.812], [-5.801, 6.848, 5.804], [-0.006, 5.471, 5.818], [-1.93, 1.358, 5.808], [-3.854, 4.088, 7.68], [-0.011, 4.099, 7.758], [-3.855, 9.583, 7.755], [-5.807, 8.237, 7.731], [-1.917, 8.208, 7.756], [-1.934, 2.708, 7.759], [-3.866, 5.543, 9.52], [-3.845, 10.964, 9.695], [-5.797, 6.874, 9.645], [0.045, 5.377, 9.762], [-1.883, 6.782, 9.668], [1.921, 6.828, 9.722], [-3.995, 4.26, 11.43], [-2.057, 2.805, 11.619], [-3.829, 9.587, 11.612], [-1.916, 8.129, 11.632], [0.079, 3.852, 11.701], [-5.611, 8.009, 11.762], [-0.478, 5.993, 12.496], [-4.912, 5.868, 13.06], [-0.117, 0.346, 13.293], [-3.921, 3.154, 13.501], [1.303, 4.232, 13.917], [1.51, 6.785, 14.004], [-2.477, 7.067, 14.092], [-2.473, 9.517, 14.133], [-4.848, 7.788, 14.63], [-0.981, 4.997, 14.732], [-0.026, 2.314, 15.02], [-3.798, 5.117, 15.215], [3.01, 5.036, 15.724], [-0.794, 7.771, 15.851], [-2.305, 3.136, 15.891], [-6.228, 5.886, 15.86], [0.794, 5.862, 16.586], [-3.082, 8.611, 16.605], [1.732, 3.129, 16.801], [-2.081, 5.887, 16.947], [-0.589, 1.517, 17.548], [-4.429, 4.269, 17.626], [-0.575, 4.019, 17.718], [-4.479, 6.769, 17.648], [-2.877, 2.309, 18.343], [-6.764, 5.053, 18.293], [1.937, 5.008, 18.726], [-1.902, 7.811, 18.797], [1.086, 2.286, 19.337], [-2.758, 5.061, 19.403], [-0.396, 5.885, 19.501], [-4.276, 8.576, 19.454], [-1.168, 3.123, 20.175], [-5.005, 5.866, 20.164], [-0.222, 0.364, 20.41], [-4.007, 3.139, 20.546], [1.336, 4.256, 21.173], [-2.436, 6.989, 21.261], [1.317, 6.77, 21.433], [-2.513, 9.489, 21.254]]}}], "notes_on_the_results": {"notes": ["the search could add or remove atoms at the chemical potentials given, as if from a reservoir, and the interface energy includes what that gained; had the two crystals been their only source, with pure elements left over, the same cells would give 1.61 J/m², or less if those elements reacted in turn"]}, "run_times": ["structure search with the learned potential PET-MAD, 2 runs (133 to 139 atoms): 606 to 858 s each on 16 vCPUs (AMD EPYC, Intel Xeon).", "r²SCAN relaxation in our DFT code, 2 runs (133 to 139 atoms): 97 to 361 s each on 16 vCPUs (AMD EPYC).", "r²SCAN single point in our DFT code (139 atoms): 638 s on 16 vCPUs (AMD EPYC).", "r²SCAN single point in our DFT code (133 atoms): 191 s on 16 vCPUs (AMD EPYC)."]}